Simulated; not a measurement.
{"material": "amorphous Hf₈₅Lu₉Si₆ oxynitride with 50% N", "nominal_atomic_percent": {"Hf": 33.15, "Lu": 3.51, "N": 30.5, "O": 30.5, "Si": 2.34}, "how_its_cells_were_made": "The learned potential PET-MAD-S 1.6 cooled 6 melts of about 100 atoms (starting temperature 4300 to 4500 K) at 97 to 300 K/ps, with its pressure corrected to DFT's, to 45% of their starting temperature, and then to 300 K in a few ps. VASP, in r²SCAN+rVV10 without spin, then relaxed each glass's atoms and volume at 0 K. Springs kept the hot anions from pairing. So fast a quench leaves more disorder than a real glass has, and the composition may really crystallise or unmix.", "cells": 6, "density": {"method": "The volume that VASP's r²SCAN+rVV10 gave after the learned potential's quench.", "known_error": "It was 4% from the measured density (root mean square) in 45 oxide glasses and dense films.", "g_per_cm3": 9.61}, "thermal_conductivity": {"method": "Calculated by the harmonic theory of Allen and Feldman, in r²SCAN+rVV10 without spin, by our plane-wave PAW DFT code. That relaxed each cell's atoms again at its volume, to 0.003 eV/Å, and found its force constants by perturbation theory, at 500 eV and Γ. They were interpolated to 4×4×4 wavevectors, with the long-ranged forces of the Born charges. A mode's diffusivity sums its couplings to the others by the heat flux, and we gave that sum's delta function a Gaussian's standard deviation of 1.1 to 1.2 meV, which is four spacings of the lower half of the modes. The modes have Bose–Einstein statistics, and the structure is frozen at every temperature. Anharmonicity, the long free paths of sound waves, any electrons' heat and a film's interfaces are left out.", "known_error": "It usually reads low, and it failed its check on films. For about 55 bulk oxide glasses at room temperature, it gave a median 0.8 of the measured value, and 0.65 to 1.1 for eight in ten. About a quarter of those were measured as diffusivities, which we multiplied by our own heat capacities. For 19 oxide and nitride films the median was 0.8 too, but that range was 0.5 to 1.6, and it predicted the changes between one laboratory's films no better than assuming none. In–Zn and In–Ga–Zn oxides read 0.45 to 0.75, and no oxide of Hf or Zr could be checked. Other temperatures are nearly unchecked, and the cold values can be much lower still, as Si₃N₄'s was at 100 K.", "numerical_tests": "In tests on three to fourteen oxide cells each, other k-points, a higher cutoff or HSE06 moved the value at 300 K by under 2%. Twice the atoms moved Al₂O₃'s by 2%, and SiO₂'s by −1 ± 8%. VASP's force constants, with our own sum, agreed within 3% in two cells.", "at_300_k_w_per_m_k": 0.762, "its_standard_error_over_the_cells": 0.007, "by_cell_at_300_k_w_per_m_k": {"1": 0.742, "2": 0.768, "3": 0.763, "4": 0.779, "5": 0.738, "6": 0.782}, "thermal_diffusivity_at_300_k_mm2_per_s": 0.319, "by_temperature_w_per_m_k": {"100 K": 0.391, "150 K": 0.523, "200 K": 0.627, "250 K": 0.705, "300 K": 0.762, "400 K": 0.834, "500 K": 0.875, "600 K": 0.9}}, "minimum_thermal_conductivity": {"method": "Cahill and Pohl's formula, for comparison, with the speeds of sound from Voigt's averages of VASP's r²SCAN+rVV10 elastic constants. For those a learned potential proposed how the ions follow a strain.", "known_error": "For about 75 oxides and nitrides, the value at 300 K was a median 1.0 times the measured one, and 0.7 to 1.6 for eight in ten. Such cells' Young's moduli average about a fifth under the measured ones, so the speeds are probably a tenth low.", "longitudinal_and_transverse_speeds_km_per_s": [4.86, 2.52], "at_300_k_w_per_m_k": 0.9, "at_high_temperature_w_per_m_k": 1.0}, "thermodynamics": {"method": "Our harmonic sums over the same r²SCAN+rVV10 modes of our DFT code, at constant volume.", "known_error": "They weren't checked against measurements. They leave out anharmonicity, expansion, the glass transition and the configurational entropy.", "heat_capacity_j_per_g_k": {"100 K": 0.11, "150 K": 0.159, "200 K": 0.197, "250 K": 0.227, "300 K": 0.249, "400 K": 0.278, "500 K": 0.294, "600 K": 0.305}, "vibrational_entropy_at_300_k_j_per_k_and_mole_of_atoms": 20.8, "zero_point_energy_mev_per_atom": 69.0}, "vibrations": {"method": "Our sums over the same harmonic r²SCAN+rVV10 modes and Allen–Feldman diffusivities of our DFT code, with the cells pooled. A participation ratio is 1 where all atoms share a mode's energy equally.", "known_error": "They weren't checked against measurements. In four cells of various glasses, VASP's wavenumbers agreed within about 5 cm⁻¹ (root mean square). So small a cell describes the lowest band poorly, and overstates a localised mode's participation ratio.", "columns": ["per cent of the modes", "their mean diffusivity in mm²/s", "per cent of the conductivity at 300 K", "their mean participation ratio at Γ", "per cent of the infrared intensity at Γ, by the Born charges of every cell"], "by_wavenumber_per_cm": {"0 to 100": [11.5, 0.488, 23.2, 0.24, 1.1], "100 to 200": [21.1, 0.348, 29.4, 0.28, 3.9], "200 to 300": [12.3, 0.203, 9.3, 0.27, 13.9], "300 to 400": [11.6, 0.281, 10.7, 0.27, 24.7], "400 to 500": [13.0, 0.307, 11.5, 0.29, 22.3], "500 to 600": [12.0, 0.288, 8.4, 0.28, 16.1], "600 to 700": [7.8, 0.306, 4.7, 0.24, 7.7], "700 to 800": [6.4, 0.223, 2.3, 0.17, 4.8], "800 to 900": [3.0, 0.083, 0.3, 0.07, 2.7], "900 to 1000": [1.2, 0.043, 0.0, 0.03, 2.1], "1000 to 1100": [0.2, 0.065, 0.0, 0.03, 0.6]}}, "dielectric_response": {"method": "Perturbation theory in r²SCAN+rVV10 by our DFT code, on a shifted 2×2×2 mesh, with the ions' part from the harmonic modes at Γ. One soft mode can dominate that part in a cell, so these are medians over every cell.", "known_error": "These weren't themselves checked against measurements. In 356 oxide cells both constants were a median 2% above those of a method in VASP, whose static constant erred by about 25% against measured oxides. That one was 1.6 to 1.8 times too high for five of nine films with much La or Zr, and only 0.4 to 0.6 of the four highest measured constants, those of Nb₂O₅, SrTa₂O₆, LaLuO₃ and a bismuth borate.", "electronic_dielectric_constant": 5.75, "static_dielectric_constant": 23.1, "mean_born_charges_e": {"Hf": 4.8, "Lu": 3.69, "N": -3.26, "O": -2.65, "Si": 3.45}}, "notes_on_the_results": {"remarks": ["2 of the 6 melts showed Bragg peaks at first, and ended amorphous only when cooled again, faster."]}, "run_times": ["r²SCAN+rVV10 relaxation, perturbation theory with a field and Allen–Feldman sums in our DFT code, 6 runs (100 atoms): 914 to 1,220 s each on 16 vCPUs (AMD EPYC, Intel Xeon)."]}